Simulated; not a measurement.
{"formula": "Zr3Al", "space_group": "Pm-3m", "property": "relaxed structure and ground state", "method": {"name": "BLYP", "program": "dft", "in_general": "The crystal is relaxed with density functional theory in a plane-wave PAW code, using BLYP, a GGA functional, with spin. DFT starts from a learned potential's guess (PET-MAD or PET-OMat) where that lies near the starting structure, and from the starting structure too where the guess goes far. A few collinear magnetic orders are tried wherever a moment survives, and the relaxation keeps the starting symmetry unless such an order lowers it. All this is at 0 K, for perfectly ordered crystals, without zero-point energy, spin–orbit coupling, a Hubbard U or long-range dispersion forces."}, "structure": {"cell": {"a": 4.433}, "sites": [["Zr", "3c", 0, 0.5, 0.5], ["Al", "1a", 0, 0, 0]], "relaxed_in": "BLYP", "starting_structure": "a calculated one from the Materials Project", "before_relaxation": {"space_group": "Pm-3m", "cell": {"a": 4.377}, "sites": [["Zr", "3c", 0, 0.5, 0.5], ["Al", "1a", 0, 0, 0]]}}, "values": {"volume_Å3_per_atom": 21.77, "density_g_per_cm3": 5.73, "formation_energy_eV_per_atom": -0.294, "band_gap_eV": 0.0, "magnetic_order": "none"}, "notes_on_the_results": {"notes": ["Relaxed Zr₃Al: space group Pm-3m, 4 atoms in the primitive cell, 21.77 Å³ per atom, 5.73 g/cm³", "Neighbours: Zr has 8 Zr at 3.13 Å and 4 Al at 3.13 Å [cuboctahedron]. Al has 12 Zr at 3.13 Å [cuboctahedron].", "Formation energy: −0.294 eV per atom, from hcp Zr (space group P6_3/mmc) and fcc Al (space group Fm-3m).", "Magnetism: no moments. No lower state came from starting with parallel spins.", "Band gap (BLYP): none, so it is a metal. The density of states at the Fermi level, averaged over about 0.1 eV, is 0.73 per eV per atom."]}, "run_times": {"this_calculation": ["BLYP single point, 4 runs (4 atoms): from 3 s (500 k-points, light settings) to 5 s (500 k-points, spin-polarised, light settings) on 4 vCPUs, summing to 18 s.", "BLYP relaxation, 2 runs (4 atoms): 8 s (500 k-points, 5 steps) and 8 s (2,916 k-points, 4 steps) on 4 vCPUs.", "BLYP single point with band energies (4 atoms, 500 k-points, bands at 118 k-points): 6 s on 4 vCPUs (Intel Xeon).", "Together these used 2.7 vCPU-minutes."]}}